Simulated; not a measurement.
{"formula": "PbC10N2H8Br2", "space_group": "C2/m", "property": "dielectric response", "method": {"name": "r²SCAN perturbation theory for the field, and r²SCAN+rVV10 finite displacements for the vibrations, at 0 K", "program": "dft", "known_error": "In our tests of r²SCAN on salts of Pb or Bi, without spin–orbit coupling, the static permittivity was typically 17% from the measured one and up to 68% (12 crystals), and no electronic permittivity under 10 was compared with a measurement, but no tested crystal was molecular or hydrogen-bonded."}, "notes": ["Harmonic stretches of bonds to H lie several per cent above the real ones.", "Any group that turns in the real crystal, and would add to the static permittivity, is held here in one orientation.", "The indices and the reflectance, at normal incidence, hold well below the gap and above the vibrations, and the polarisability is by Clausius and Mossotti's relation. A single permittivity is a mean over directions, and the single index and the reflectance follow from the mean electronic permittivity. The principal indices are listed lowest first, and the birefringence is their spread.", "Tensors have x along a and y in the plane of a and b, and a Born tensor is that of the atom at its site's listed position, with a row for each direction of the field. An element's sites are numbered in the structure's order.", "The listed frequencies are harmonic, at Γ and transverse, with each degenerate set given once. Stability away from Γ wasn't calculated.", "The remaining notes are on the crystal's structure and ground state.", "Without spin–orbit coupling, the gap in r²SCAN+rVV10 of a halide of Tl or Pb is typically about 10% too narrow."], "structure": {"cell": {"a": 12.064, "b": 12.419, "c": 4.135, "beta": 97.69}, "sites": [["N", "4g", 0, 0.2146, 0], ["H", "8j", 0.1475, 0.2228, 0.8], ["H", "8j", 0.1551, 0.4202, 0.7921], ["Pb", "2a", 0, 0, 0], ["C", "4g", 0, 0.4405, 0], ["C", "8j", 0.0823, 0.2701, 0.8902], ["C", "8j", 0.0856, 0.3815, 0.8858], ["Br", "4i", 0.1825, 0, 0.5722]], "relaxed_in": "r²SCAN+rVV10", "starting_structure": "a measured one from the Crystallography Open Database"}, "values": {"static_permittivity": 6.34, "electronic_permittivity": 3.45, "ionic_permittivity": 2.9, "refractive_index": 1.86, "principal_refractive_indices": [1.715, 1.894, 1.952], "birefringence": 0.237, "reflectance_below_the_gap": 0.09, "electronic_polarisability_Å3_per_formula_unit": 32.9, "static_permittivity_tensor": [[4.91, 0, -1.06], [0, 6.04, 0], [-1.06, 0, 8.08]], "electronic_permittivity_tensor": [[3.42, 0, -0.28], [0, 3.81, 0], [-0.28, 0, 3.11]], "born_charges_e": [{"site": "N", "mean": -0.79, "tensor": [[-0.2, 0, 0.04], [0, -1.94, 0], [0, 0, -0.24]]}, {"site": "H1", "mean": 0.11, "tensor": [[0.03, 0.08, 0.08], [-0.01, 0.17, 0], [0.06, 0.02, 0.12]]}, {"site": "H2", "mean": 0.16, "tensor": [[0.21, 0.03, -0.02], [-0.01, 0.06, 0], [-0.03, -0.01, 0.22]]}, {"site": "Pb", "mean": 3.33, "tensor": [[2.53, 0, -0.16], [0, 3.79, 0], [-0.19, 0, 3.66]]}, {"site": "C1", "mean": 0.26, "tensor": [[0.18, 0, -0.1], [0, 0.58, 0], [-0.11, 0, 0.03]]}, {"site": "C2", "mean": 0.2, "tensor": [[0.09, -0.27, -0.09], [0.31, 0.46, -0.13], [-0.11, 0.11, 0.04]]}, {"site": "C3", "mean": -0.28, "tensor": [[-0.07, 0.37, 0.03], [0.05, -0.62, 0], [0.09, -0.13, -0.14]]}, {"site": "Br", "mean": -1.51, "tensor": [[-1.78, 0, 0.14], [0, -0.66, 0], [0.2, 0, -2.1]]}], "infrared_active_frequencies_cm-1": [47, 50, 68, 71, 73, 105, 119, 133, 202, 375, 454, 629, 687, 751, 823, 870, 995, 1002, 1017, 1056, 1085, 1152, 1242, 1297, 1364, 1442, 1516, 1564, 1633, 3136, 3138, 3181, 3196], "permittivity_that_each_adds": [0.08, 0.01, 0.19, 0.19, 1.52, 0.43, 0.14, 0.26, 0.01, 0.0, 0.01, 0.03, 0.0, 0.0, 0.02, 0.0, 0.0, 0.0, 0.01, 0.0, 0.0, 0.0, 0.0, 0.0, 0.0, 0.0, 0.0, 0.0, 0.01, 0.0, 0.0, 0.0, 0.0], "other_optical_frequencies_cm-1": [45, 52, 84, 95, 112, 128, 239, 364, 390, 427, 583, 668, 746, 779, 876, 898, 989, 1009, 1028, 1111, 1122, 1271, 1303, 1308, 1367, 1455, 1549, 1596, 1634, 3137, 3139, 3183, 3196], "highest_polar_longitudinal_frequency_cm-1": 3198}, "ground_state": {"method": "r²SCAN+rVV10", "program": "dft", "energy_above_hull_meV_per_atom": 192, "magnetic_order": "none"}, "notes_on_the_results": {"notes": ["Light that passes straight through the layers has indices of 1.779 and 1.952, which differ by 0.173.", "For a field straight across the layers the static permittivity is 4.69. Of the 2.90 that the ions add to the mean permittivity, 1.52 comes from the vibration at 73 cm⁻¹ (kinetic energy 54% Br and 38% Pb), 0.43 from that at 105 cm⁻¹ (47% C and 41% Pb) and 0.26 from that at 133 cm⁻¹ (43% Br, 36% Pb and 12% C). The lowest vibration that adds 0.1 or more is at 68 cm⁻¹ (54% C, 16% Br, 14% Pb and 12% N), and adds 0.19. The polar vibrations' mean frequency, weighted by what each adds and taken over inverse squares, is 81 cm⁻¹. That leaves out those under 68 cm⁻¹, which together add only 0.08.", "The lowest optical vibration's kinetic energy is 93% Br, and the highest one's 92% H.", "The structure's symmetry forbids piezoelectricity."]}, "run_times": {"this_property": ["r²SCAN+rVV10 finite-difference Γ-point phonons with their ground state (23 atoms, 64 k-points): 2.6 min on 16 vCPUs (AMD EPYC).", "r²SCAN DFPT permittivity and Born charges with their ground state (23 atoms, 64 k-points, further k-points of its own for the field's response): 18 s on 16 vCPUs (AMD EPYC).", "Together these used 47 vCPU-minutes."]}}